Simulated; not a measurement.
{"formula": "C11H14N3O5P", "space_group": "P-1", "property": "relaxed structure and formation energy", "method": {"name": "r²SCAN+rVV10", "program": "dft", "known_error": "On molecular and organic crystals with hydrogen in our tests, none with a Hubbard U, it put 14 formation energies 0.1 eV per atom below their measured enthalpies, and made volumes 5% too small, on average. Its competing phases and elements may have used any of our builds. Put on one zero, their energies agreed within 0.13 meV per atom in nine of ten, but about one magnetic run in fifty ended in another state."}, "notes": ["The hull is built from a list of measured and predicted phases of these elements, in the same method. Most of those were relaxed by a learned potential and then loosely by DFT, which in a few left the potential's cell as it was.", "The formation energy leaves out zero-point energy, which matters with so much hydrogen.", "The cohesive energy is relative to free atoms, and not to free molecules.", "An organic compound can lie far above the hull and still keep, since its bonds change only over high barriers.", "The groups are judged by their atoms' distances, and leave out bonds to metals.", "A label such as C1 counts that element's sites, in the structure's order.", "The formation energy is relative to graphite, H₂ molecules, black P (measured enthalpies usually start from red P or else from white P, which lies higher), O₂ molecules and N₂ molecules.", "Our list of phases has no other structure of this formula, so none was compared.", "In a crystal of molecules, the gap in r²SCAN+rVV10 was typically 35 to 45% narrower than by G₀W₀ in our tests."], "structure": {"cell": {"a": 8.112, "b": 8.5, "c": 9.865, "alpha": 77.92, "beta": 75.61, "gamma": 81.97}, "sites": [["C", "2i", 0.0137, 0.3111, 0.2372], ["C", "2i", 0.0143, 0.1414, 0.762], ["C", "2i", 0.0265, 0.2961, 0.0975], ["C", "2i", 0.0956, 0.8632, 0.3395], ["C", "2i", 0.1456, 0.3627, 0.2787], ["C", "2i", 0.1761, 0.3326, -0.0032], ["C", "2i", 0.2713, 0.9226, 0.2679], ["C", "2i", 0.2941, 0.3994, 0.1767], ["C", "2i", 0.3099, 0.3843, 0.0362], ["C", "2i", 0.3817, 0.917, 0.3753], ["C", "2i", 0.4177, 0.743, 0.4498], ["H", "2i", 0.0303, 0.9399, 0.4166], ["H", "2i", 0.0309, 0.0226, 0.8277], ["H", "2i", 0.0441, 0.7697, 0.1706], ["H", "2i", 0.0811, 0.7419, 0.9299], ["H", "2i", 0.1396, 0.177, 0.7022], ["H", "2i", 0.1331, 0.3736, 0.3882], ["H", "2i", 0.1877, 0.3231, 0.8869], ["H", "2i", 0.2523, 0.0486, 0.2157], ["H", "2i", 0.3649, 0.1042, 0.4651], ["H", "2i", 0.3984, 0.437, 0.2092], ["H", "2i", 0.3773, 0.3478, 0.4879], ["H", "2i", 0.4262, 0.4117, 0.9572], ["H", "2i", 0.505, 0.9611, 0.317], ["H", "2i", 0.4783, 0.6721, 0.3662], ["P", "2i", 0.2229, 0.6476, 0.534], ["O", "2i", 0.1151, 0.6971, 0.4164], ["O", "2i", 0.1348, 0.7358, 0.6644], ["O", "2i", 0.2421, 0.4695, 0.5763], ["O", "2i", 0.2963, 0.0143, 0.4753], ["O", "2i", 0.4734, 0.2681, 0.456], ["N", "2i", 0.3459, 0.8944, 0.9236], ["N", "2i", 0.3498, 0.8668, 0.0406], ["N", "2i", 0.3674, 0.8222, 0.1626]], "relaxed_in": "r²SCAN+rVV10", "before_relaxation": {"source": "a measured one from the Crystallography Open Database", "space_group": "P-1", "cell": {"a": 8.164, "b": 8.718, "c": 10.102, "alpha": 79.41, "beta": 74.12, "gamma": 81.61}, "sites": [["C", "2i", 0.01, 0.3085, 0.2465], ["C", "2i", 0.0169, 0.1524, 0.753], ["C", "2i", 0.0198, 0.2915, 0.1116], ["C", "2i", 0.0939, 0.8554, 0.3421], ["C", "2i", 0.1397, 0.365, 0.2816], ["C", "2i", 0.1649, 0.3314, 0.0077], ["C", "2i", 0.2669, 0.9187, 0.2681], ["C", "2i", 0.2828, 0.4053, 0.1764], ["C", "2i", 0.2961, 0.3891, 0.0409], ["C", "2i", 0.3773, 0.9184, 0.369], ["C", "2i", 0.4197, 0.7519, 0.4389], ["H", "2i", 0.0299, 0.9223, 0.414], ["H", "2i", 0.0377, 0.0477, 0.8045], ["H", "2i", 0.0412, 0.7752, 0.1812], ["H", "2i", 0.0713, 0.7469, 0.9101], ["H", "2i", 0.1263, 0.1896, 0.6977], ["H", "2i", 0.131, 0.3758, 0.3752], ["H", "2i", 0.1743, 0.3192, 0.9143], ["H", "2i", 0.2459, 0.0286, 0.2214], ["H", "2i", 0.3468, 0.0867, 0.4669], ["H", "2i", 0.3731, 0.4448, 0.1982], ["H", "2i", 0.3935, 0.3207, 0.4835], ["H", "2i", 0.395, 0.4174, 0.97], ["H", "2i", 0.4865, 0.9633, 0.3158], ["H", "2i", 0.4881, 0.6916, 0.3633], ["P", "2i", 0.2295, 0.6534, 0.5237], ["O", "2i", 0.123, 0.6938, 0.4111], ["O", "2i", 0.1352, 0.7419, 0.6517], ["O", "2i", 0.257, 0.4823, 0.5626], ["O", "2i", 0.2873, 0.0151, 0.4686], ["O", "2i", 0.4754, 0.2503, 0.4688], ["N", "2i", 0.3462, 0.8976, 0.9289], ["N", "2i", 0.3508, 0.868, 0.0422], ["N", "2i", 0.3673, 0.8208, 0.161]]}}, "values": {"formation_energy_eV_per_atom": -0.326, "energy_above_hull_meV_per_atom": 332, "cohesive_energy_eV_per_atom": 4.73, "band_gap_eV": 4.18, "gap_is_direct": false, "least_direct_gap_eV": 4.21, "density_g_per_cm3": 1.55, "volume_Å3_per_atom": 9.43, "magnetic_order": "none", "covalent_groups_of_non_metals_per_formula_unit": {"C11H14N3O5P": 1}, "dimensions_of_bonding": 0, "is_polar": false, "nearest_neighbours_Å": {"H–O": 0.98, "C–H": 1.08, "N–N": 1.14, "C–C": 1.39, "C–O": 1.39, "P–O": 1.48}, "neighbours": {"C1": "2 C at 1.39 Å and 1 O at 1.39 Å", "C2": "3 H at 1.09 Å and 1 C at 1.51 Å", "C3, C5, C6, C8 and C9": "1 H at 1.08 Å and 2 C at 1.39 Å (C–C–C 119 to 121°)", "C4 and C10": "1 H at 1.09 to 1.10 Å, 1 O at 1.41 to 1.46 Å and 2 C at 1.51 to 1.54 Å", "C7": "1 H at 1.09 Å, 1 N at 1.48 Å and 2 C at 1.53 and 1.54 Å", "C11": "1 H at 1.10 Å, 1 O at 1.42 Å, 1 C at 1.53 Å (O–C–C 112°) and 1 P at 1.81 Å", "H1, H2, H3, H4, H5, H6, H7, H8, H10, H12, H13 and H14": "1 C at 1.08 to 1.10 Å", "H9 and H11": "1 O at 0.98 to 0.99 Å, facing 1 O at 1.62 to 1.72 Å (O–H···O 165 to 176°)", "P": "3 O (1 at 1.48, 1 at 1.58 and 1 at 1.59 Å) and 1 C at 1.81 Å", "O1 and O2": "1 C at 1.39 to 1.46 Å and 1 P at 1.58 to 1.59 Å (C–O–P 122 to 123°)", "O3": "1 P at 1.48 Å", "O4 and O5": "1 H at 0.98 to 0.99 Å and 1 C at 1.41 to 1.42 Å", "N1": "1 N at 1.14 Å", "N2": "2 N at 1.14 and 1.22 Å (172° apart)", "N3": "1 N at 1.22 Å and 1 C at 1.48 Å (N–N–C 117°)"}, "lowest_mixture_of_other_formulas": [{"formula": "(NH4)7(HPO4)2(PO4)", "space_group": "P2_1", "share_of_atoms": 0.51, "formation_energy_eV_per_atom": -1.047, "structure_is_from": "the Materials Project"}, {"formula": "C", "share_of_atoms": 0.324}, {"formula": "NH3·H2O", "space_group": "Pbca", "share_of_atoms": 0.137, "formation_energy_eV_per_atom": -0.675}, {"formula": "H2O", "space_group": "R-3", "share_of_atoms": 0.029, "formation_energy_eV_per_atom": -1.067, "structure_is_from": "the Materials Project"}], "energy_above_that_mixture_meV_per_atom": 332}, "measured": ["Measured at 100 K: a = 8.164 Å, b = 8.718 Å, c = 10.102 Å, α = 79.41°, β = 74.12° and γ = 81.61° (Journal of Organic Chemistry, 2005; COD 4020389). The relaxed volume is 5.1% smaller. In the measured cell, the relaxed fractional coordinates put every atom but H within 0.19 Å of its measured place, and every H within 0.29 Å. A measured place of H is often rough, above all where it was found with X-rays, which hardly see H and put it too near the atom that it is bonded to."], "notes_on_the_results": {"notes": ["DFT reaches this structure both by itself and after a learned potential has taken the relaxation's first steps. No distortion of lower symmetry was looked for, except any that an order of spins or orbitals brings, so the crystal may be unstable against one.", "Its volume ends 5% smaller than in the measured structure from which it began. The calculation leaves out thermal and zero-point expansion.", "The strongest bonds, judged by their lengths, form separate C₁₁H₁₄PO₅N₃ groups, and the shortest contact between those is H–O at 1.62 Å. Between atoms other than H it is O–O at 2.59 Å.", "No moments survive from a start with parallel spins.", "The band gap is indirect, from the zone-boundary point k = (0, 0.5, 0.5) to the zone-boundary point k = (0.5, 0.5, 0.5). The least direct gap lies at a point near k = (0.6, 0.4, 0.35). Here k is in the reciprocal axes of the conventional cell."]}, "run_times": {"relaxation_and_ground_state": ["The learned potential PET-MAD, first guess at the structure, which DFT may not use (68 atoms): 42 s on 4 vCPUs (Intel Xeon).", "r²SCAN+rVV10 single point, 2 runs (68 atoms, 18 k-points, spin-polarised): 10 to 39 s each on 16 vCPUs.", "r²SCAN+rVV10 relaxation, 4 runs (68 atoms): from 15 s (18 k-points, 2 steps) to 63 s (12 k-points, 17 steps) on 16 vCPUs, summing to 2.7 min.", "r²SCAN+rVV10 single point with band energies, 2 runs (68 atoms, 18 k-points): 36 s (bands at 60 k-points) and 55 s (bands at 98 k-points) on 16 vCPUs (Intel Xeon).", "Together these used 83 vCPU-minutes."]}}